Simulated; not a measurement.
{"formula": "MgF2", "space_group": "P4_2/mnm", "property": "the bulk modulus, at the volume where the RPA's energy is least", "method": {"name": "the RPA on the bulk modulus, starting from the crystal as relaxed in r²SCAN", "program": "VASP 6.6.1; our DFT code", "by_quantity": ["bulk modulus: RPA"], "in_general": "Exact exchange plus correlation in the random-phase approximation (RPA), on r²SCAN's orbitals, at five volumes, without vibrations. The ground state's own method gives the curve's shape. Against measurements listed by Goldzak et al. (2022) and Levämäki et al. (2014), it missed on average by 2% for seven simple insulators, 4% for ten nonmagnetic transition metals and 7% for five soft metals. r²SCAN missed by 3, 8 and 6%. VASP gives the exchange and correlation energies, or our DFT code for a soft metal, and in a check the other repeats them. Our own scripts choose the cells, combine and extrapolate the runs, and fit the curve.", "caveats": ["The error is judged from the energies' scatter and their changes with the settings, and from the error of the volume, on which a modulus depends steeply. It leaves out the RPA's own error."]}, "notes": ["VASP calculated the energy by the RPA, with exact exchange, on r²SCAN's orbitals, at 8.88, 9.81, 10.85, 11.99 and 13.25 Å³ per atom. The cell's shape changes as it does under a slight pressure in r²SCAN. At each volume, r²SCAN relaxed the atoms.", "The error is judged from the energies' scatter and their changes with the settings, and from the error of the volume, on which a modulus depends steeply. It leaves out the RPA's own error. The calculations went as far as 63 k-points."], "structure": {"cell": {"a": 4.622, "c": 3.047}, "sites": [["Mg", "2a", 0, 0, 0], ["F", "4f", 0.3029, 0.3029, 0]], "relaxed_in": "r²SCAN", "starting_structure": "a measured one from the Crystallography Open Database"}, "values": {"bulk_modulus_by_the_RPA_in_GPa": 102}, "notes_on_the_results": {"notes": ["Bulk modulus by the RPA: 102 ± 9 GPa, at zero pressure and without vibrations. That is at 10.86 Å³ per atom, where its energy is least.", "From the same cells r²SCAN gives 105 GPa, at its own 10.85 Å³ per atom. The two methods' own moduli differ by no more than the error, so this doesn't settle which is the larger.", "At those volumes the RPA's energy lies 162, 30, 0, 25 and 110 meV per atom above the lowest of them, and r²SCAN's figures are 167, 38, 0, 33 and 119.", "r²SCAN's curve is scaled and tilted to fit the RPA's energies, which scatter about it by 4.6 meV per atom. The symmetry is kept, so nothing here tests whether the crystal is stable."], "on_the_method": {"uncertainty_of_the_calculation": {"bulk modulus": "9 GPa"}}}, "run_times": {"this_calculation": ["Our DFT code, r²SCAN relaxation in a fixed cell, 7 runs (6 atoms, 588 k-points): from 5 s (1 step) to 9 s (3 steps) on 4 vCPUs, summing to 53 s."]}}